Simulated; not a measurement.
{"formula": "LaCoGe3", "space_group": "I4mm", "property": "the elastic constants, and the bulk, shear and Young's moduli, in HSE06", "method": {"name": "small strains in HSE06, starting from the crystal as relaxed in HSE06", "program": "dft", "run_in": "HSE06", "as_run": ["The DFT code strained the relaxed crystal in HSE06. Its stresses are corrected for a coarse k-mesh by runs of r²SCAN. r²SCAN has next to no gap there, so a second coarse mesh checks that correction."], "in_general": "The crystal is relaxed in HSE06, with D3 dispersion if its ground state is in HSE06+D3 or has layers, chains or molecules, and strained slightly along each independent direction, in its magnetic order. Each cell's atoms are relaxed on a coarse k-mesh, and r²SCAN's change of stress on a fine one corrects for that, except in magnetic, correlated or nearly gapless insulators. The moduli are Hill's means at 0 K. The DFT code relaxes the crystal and each strained cell's atoms, and gives the stresses. Our own scripts combine them and fit the constants.", "caveats": ["Those differ slightly, which adds to the error of any difference between the runs, and can by itself fail a check."]}, "values": {"bulk_modulus_in_HSE06_in_GPa": 108, "shear_modulus_in_HSE06_in_GPa": 65, "Young's_modulus_in_HSE06_in_GPa": 162}, "structure": {"cell": {"a": 4.325, "c": 9.788}, "sites": [["La", "2a", 0, 0, 0], ["Co", "2a", 0, 0, 0.3334], ["Ge", "2a", 0, 0, 0.5665], ["Ge", "4b", 0, 0.5, 0.2424]], "relaxed_in": "HSE06", "starting_structure": "a measured one from the Crystallography Open Database"}, "notes_on_the_results": {"notes": ["The DFT code strained the relaxed crystal in HSE06. Its stresses are corrected for a coarse k-mesh by runs of r²SCAN. r²SCAN has next to no gap there, so a second coarse mesh checks that correction.", "Elastic constants in GPa (atoms relaxed under strains of about 2%, x along a and y in the plane of a and b): C₁₁ = 200, C₁₂ = 58.7, C₁₃ = 64.7, C₃₃ = 191, C₄₄ = 61.2, C₆₆ = 68.7.", "A polycrystal, by Hill's mean: bulk modulus 108 GPa, shear modulus 65.0 GPa, Young's modulus 162 GPa, Poisson's ratio 0.25.", "With 243 k-points on the coarse mesh in place of 147, the bulk and shear moduli are 108 and 63.3 GPa, and single strains' stiffnesses move by up to 4%.", "Held at HSE06's lattice and not its own, and with its atoms relaxed, r²SCAN gives a bulk modulus of 110 GPa and a shear modulus of 61.9 GPa."], "on_the_method": {"caveats": ["With 243 k-points on the coarse mesh in place of 147, the bulk and shear moduli are 108 and 63.3 GPa, and single strains' stiffnesses move by up to 4%."]}}, "run_times": {"this_calculation": ["r²SCAN relaxation in a fixed cell for the elastic constants, 5 runs (5 atoms, 16×16×16 k-mesh): from 68 s (4 steps) to 4.6 min (6 steps) on 16 vCPUs, summing to 16 min.", "HSE06 relaxation in a fixed cell for the elastic constants, 4 runs (5 atoms, 147 k-points): from 3.0 min (3 steps) to 8.3 min (6 steps) on 16 vCPUs, summing to 18 min.", "r²SCAN single point for the elastic constants, 8 runs (5 atoms): from 8 s (147 k-points) to 12 s (243 k-points) on 4 vCPUs (AMD EPYC), summing to 81 s.", "r²SCAN single point for the elastic constants, 4 runs (5 atoms, 16×16×16 k-mesh): 25 to 34 s each on 16 vCPUs (AMD EPYC), summing to 2.0 min.", "HSE06 single point for the elastic constants, 4 runs (5 atoms, 243 k-points): 71 s to 1.9 min each on 16 vCPUs, summing to 6.4 min.", "Together these used 11 vCPU-hours."]}}